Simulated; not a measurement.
{"formula": "PdSe2", "space_group": "Pa-3", "property": "the optical frequencies, with the atoms that move in each", "method": {"name": "lattice dynamics at Γ, starting from the crystal as relaxed in rev-vdW-DF2", "program": "VASP 6.6.1", "run_in": "rev-vdW-DF2", "as_run": ["VASP calculated the vibrations at Γ from displacements in rev-vdW-DF2, for the relaxed crystal."], "in_general": "The harmonic frequencies at the zone centre of the primitive cell are calculated in the ground state's own method and magnetic order, for a metal or an insulator. They leave out the longitudinal shift, anharmonicity and the rest of the zone, so they can't show that a crystal is stable. Against 15 or more crystals' measurements, r²SCAN's and HSE06's highest frequency was typically 2 or 3% off, more if soft. Our DFT code gives the force constants, or VASP the forces on displaced atoms, from which our own scripts take them. The scripts impose the crystal's symmetry and the acoustic sum rule, and find the modes."}, "notes": ["VASP calculated the vibrations at Γ from displacements in rev-vdW-DF2, for the relaxed crystal."], "structure": {"cell": {"a": 6.227}, "sites": [["Pd", "4a", 0, 0, 0], ["Se", "8c", 0.3857, 0.3857, 0.3857]], "relaxed_in": "rev-vdW-DF2", "starting_structure": "a measured one from the Crystallography Open Database"}, "values": {"lowest_optical_vibration_at_Γ_in_cm⁻¹": 63, "highest_vibration_at_Γ_without_the_longitudinal_shift_in_cm⁻¹": 199}, "notes_on_the_results": {"notes": ["Optical vibrations at Γ in cm⁻¹, each with the element that has the largest share of its kinetic energy: 63 (×3, 68% Se), 75 (×2, 56% Pd), 76 (×3, 69% Pd), 78 (69% Se), 126 (×3, 100% Se), 136 (×2, 100% Se), 141 (69% Pd), 142 (×3, 81% Pd), 152 (×3, 51% Se), 168 (×3, 100% Se), 169 (100% Se), 170 (×2, 56% Se), 177 (×3, 71% Se), 199 (×3, 100% Se).", "Each element's frequency in cm⁻¹, if one of its atoms moved in every primitive cell, all in step, with the other atoms held, as a root mean square over sites and directions: Pd 120 and Se 143. The root mean square of all the frequencies at Γ, with the three acoustic ones as zero, is 136 cm⁻¹."]}, "run_times": {"this_calculation": ["VASP, rev-vdW-DF2 forces in one displaced cell for Γ phonons, 9 runs (12 atoms, 360 k-points): 5.9 to 10 min each on 16 vCPUs (AMD EPYC), summing to 81 min."]}}